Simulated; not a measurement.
{"formula": "TaMnRuGe", "space_group": "F-43m", "property": "quasiparticle band gap", "method": {"name": "G₀W₀ from HSE06 with the DFT code's correction for the incomplete basis, without phonons or spin–orbit coupling", "program": "The DFT code, with the basis correction from", "known_error": "In our tests on 5 compounds of Fe, Co or Ni, G₀W₀ from HSE06 with the basis correction and the self-energy's diagonal alone missed 4 measured band gaps by 0.8 eV on average (by 83% in the median) and by 1.8 at worst, and was always too wide. It lay 0.32 eV above one measured optical gap (119%), which an exciton can lower. Spin–orbit coupling was left out of those tests. No compound of Mn was in those tests."}, "notes": ["If the gap lies between d levels of Mn, it is among the least sure in GW, and can change by over 0.5 eV with the functional that GW starts from.", "Spin–orbit coupling on Ta can narrow the gap by tenths of an eV or more where its p or d states form a band edge, above all a degenerate one."], "values": {"band_gap_eV": 0.2, "gap_type": "indirect", "valence_top_at": "Γ", "conduction_bottom_at": "X", "least_direct_gap_eV": 0.73, "least_direct_gap_at": "X", "numerical_error_eV": 0.25, "quasiparticle_weight_at_valence_top": 0.77, "quasiparticle_weight_at_conduction_bottom": 0.81, "gap_between_the_same_states_in_HSE06_eV": 0.63, "gap_between_the_same_states_with_bare_exchange_eV": 6.2, "band_gap_with_spin_orbit_eV": null}, "structure": {"cell": {"a": 6.038}, "sites": [["Ta", "4a", 0, 0, 0], ["Mn", "4c", 0.25, 0.25, 0.25], ["Ru", "4d", 0.75, 0.75, 0.75], ["Ge", "4b", 0.5, 0.5, 0.5]], "relaxed_in": "r²SCAN", "starting_structure": "a calculated one from the Open Quantum Materials Database"}, "ground_state": {"method": "r²SCAN", "program": "dft", "energy_above_hull_meV_per_atom": 96, "band_gap_eV": 0.05, "band_gap_with_spin_orbit_eV": 0.0, "magnetic_order": "none"}, "notes_on_the_results": {"notes": ["On 216 k-points, with the screening and the empty bands cut off at 100 eV, G₀W₀'s gap is an unconverged −0.22 eV between the final edge states. Extrapolating the mesh, from 128 and 216 points, changes that by 0.00 eV. The DFT code's own correction for the incomplete basis, taken from two further runs on that finer mesh, one without it and one with it and with the program's own choice of bands and screening cutoff, changes it by +0.42 eV. The numerical error is about ±0.25 eV, mostly from the basis. The basis's share of that error isn't measured for this crystal, but is taken as 40% of the correction, and at least 0.25 eV.", "The compact d levels of Mn and Ru converge very slowly with the basis in GW, so where they form a band edge, the gap rests on the DFT code's correction for that basis, and may be off by a few tenths of an eV. Its accuracy isn't established for Mn and Ru, where the error may be larger.", "Spin–orbit coupling leaves r²SCAN with little or no gap, so its effect isn't estimated.", "The gap with spin–orbit coupling isn't given. The coupling's effect is taken from r²SCAN's band edges, and without a hybrid the crystal has hardly any gap.", "The numerical error is as large as the gap or larger, so whether this method leaves a gap is unsure.", "As is usual, this G₀W₀ takes only the self-energy's diagonal, and linearises the quasiparticle equation. The weights Z are from the runs without the basis correction.", "The DFT code gives the quasiparticle levels and their correction for the basis, and our own scripts extrapolate them in k-points and interpolate them onto a denser mesh of k-points."]}, "run_times": {"this_property": ["G₀W₀@HSE06 quasiparticle energies with their ground state, 2 runs (4 atoms, 154 bands, 100 eV screening cutoff): 1.9 min (128 k-points) and 3.1 min (6×6×6 k-mesh) on 4 vCPUs (Intel Xeon).", "r²SCAN single point with band energies (4 atoms, 9×9×9 k-mesh, bands at 20 k-points): 6 s on 4 vCPUs (Intel Xeon).", "G₀W₀@HSE06 quasiparticle energies without the basis correction, with their ground state (4 atoms, 6×6×6 k-mesh, 154 bands, 100 eV screening cutoff): 2.0 min on 4 vCPUs (Intel Xeon).", "G₀W₀@HSE06 quasiparticle energies with the basis correction, with their ground state (4 atoms, 6×6×6 k-mesh, 123 bands, 100 eV screening cutoff): 2.5 min on 4 vCPUs (Intel Xeon).", "r²SCAN+SOC single point with band energies (4 atoms, 8×8×8 k-mesh, with a search for the band edges over many further k-points): 11 s on 4 vCPUs (Intel Xeon).", "Together these used 39 vCPU-minutes."]}}